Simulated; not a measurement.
{"formula": "C16H17NO4SZn", "space_group": "P2_1", "property": "Bader charges", "method": {"name": "r²SCAN+rVV10, with Bader's analysis of the density", "program": "our DFT code", "known_error": "In our tests on over 100 crystals, our DFT code's and VASP's mean charges of an element differed by 0.01 e in the median, and by about 0.3 e at most, in perchlorates, where our DFT code's match a calculation with all the electrons."}, "notes": ["Sites are numbered by element in the order of the structure's list, and are given only where an element's atoms differ by 0.05 e or more.", "A Bader charge is not an oxidation state: in a salt it's usually smaller, and in an alloy it also counts how the atoms share the space.", "Our own script averages the atoms' charges, and gives any maximum of the density on a bond between two like atoms of a non-metal or metalloid to those atoms.", "The remaining notes are on the crystal's structure and ground state.", "The gap in r²SCAN+rVV10 is typically 20 to 30% too narrow, by our tests."], "values": {"mean_charges_e": {"N": -1.31, "H": 0.07, "Zn": 1.38, "C": 0.17, "O": -1.28, "S": 1.27}, "charges_of_unlike_sites_e": {"H1": 0.03, "H2": 0.05, "H3": 0.07, "H4": 0.06, "H5": 0.1, "H6": 0.06, "H7": 0.03, "H8": 0.09, "H9": 0.13, "H10": 0.02, "H11": 0.03, "H12": 0.03, "H13": 0.07, "H14": 0.11, "H15": 0.07, "H16": 0.06, "H17": 0.09, "C1": 0.65, "C2": -0.06, "C3": 1.72, "C4": -0.05, "C5": 0.36, "C6": -0.04, "C7": -0.03, "C8": -0.23, "C9": -0.03, "C10": -0.02, "C11": 0.79, "C12": -0.02, "C13": -0.06, "C14": -0.06, "C15": -0.06, "C16": -0.2, "O1": -1.26, "O2": -1.27, "O3": -1.25, "O4": -1.34}, "mean_basin_volumes_Å3": {"N": 12.1, "H": 6.3, "Zn": 10.2, "C": 10.1, "O": 15.4, "S": 15.9}}, "structure": {"cell": {"a": 9.503, "b": 7.559, "c": 11.45, "beta": 107.6}, "sites": [["N", "2a", 0.0227, -0.001, 0.281], ["H", "2a", -0.0189, 0.092, 0.9433], ["H", "2a", 0.0336, 0.5643, 0.8993], ["H", "2a", 0.0252, 0.1445, 0.7495], ["H", "2a", 0.1335, 0.7034, 0.7745], ["H", "2a", 0.1371, 0.4017, 0.4379], ["H", "2a", 0.1689, 0.3029, 0.3056], ["H", "2a", 0.2246, 0.3528, 0.6846], ["H", "2a", 0.2541, 0.0414, 0.7105], ["H", "2a", 0.2481, 0.515, 0.3623], ["H", "2a", 0.2641, 0.418, 0.8393], ["H", "2a", 0.3411, 0.5382, 0.7404], ["H", "2a", 0.4362, 0.8667, 0.8708], ["H", "2a", 0.3975, 0.1603, 0.2998], ["H", "2a", 0.4278, 0.6745, 0.5814], ["H", "2a", 0.4814, 0.6698, 0.2697], ["H", "2a", 0.5108, 0.7238, 0.0663], ["H", "2a", 0.4942, 0.3688, 0.3386], ["Zn", "2a", 0.168, 0.9346, 0.4403], ["C", "2a", 0.0479, 0.9971, 0.1757], ["C", "2a", 0.0824, 0.0414, 0.9314], ["C", "2a", 0.0849, 0.6615, 0.5833], ["C", "2a", 0.1069, 0.0728, 0.8204], ["C", "2a", 0.1096, 0.5896, 0.7124], ["C", "2a", 0.1712, 0.9209, 0.1479], ["C", "2a", 0.1861, 0.9488, 0.0268], ["C", "2a", 0.2156, 0.3845, 0.3865], ["C", "2a", 0.2364, 0.0147, 0.7978], ["C", "2a", 0.2437, 0.4669, 0.746], ["C", "2a", 0.2809, 0.8212, 0.2369], ["C", "2a", 0.3134, 0.8818, 0], ["C", "2a", 0.3367, 0.9182, 0.8866], ["C", "2a", 0.4006, 0.7469, 0.2014], ["C", "2a", 0.4166, 0.778, 0.0892], ["C", "2a", 0.4692, 0.2416, 0.3726], ["O", "2a", 0.0256, 0.1137, 0.5019], ["O", "2a", 0.1843, 0.7662, 0.5726], ["O", "2a", 0.279, 0.7931, 0.3474], ["O", "2a", 0.3368, 0.1028, 0.5235], ["S", "2a", 0.3786, 0.2846, 0.4855]], "relaxed_in": "r²SCAN+rVV10", "starting_structure": "a measured one from the Crystallography Open Database"}, "ground_state": {"method": "r²SCAN+rVV10", "program": "our DFT code", "energy_above_hull_meV_per_atom": 194, "magnetic_order": "none"}, "notes_on_the_results": {"notes": ["The basins leave out 6% of the cell, where the density is under 0.001 electrons per bohr³.", "The remaining notes are on the crystal's structure and ground state.", "Its volume ends 6% smaller than in the measured structure from which it began. The calculation leaves out thermal and zero-point expansion."]}, "run_times": {"this_property": ["Our DFT code, r²SCAN+rVV10 single point with Bader charges (80 atoms, 54 k-points): 61 s on 16 vCPUs (AMD EPYC)."]}}